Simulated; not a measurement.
{"formula": "CaMgGe", "space_group": "Pnma", "property": "point defect", "of": {"defect": "N on Ge's site"}, "method": {"name": "r²SCAN supercell at one k-point, searched from several starting structures in PBEsol, corrected for its size, and set against HSE06's band edges", "program": "VASP 6.6.1, with our DFT code for the band edges and the permittivity, and pydefect 0.10.1 for the correction", "known_error": "Twenty donors' levels were 0.15 eV from measured ones on average, but the seven deeper than 0.1 eV were 0.4 off and the worst 1.4; formation energies were 0.5 eV off for Schottky and Frenkel pairs, nearly all in halides, and a like calculation of neutral oxygen vacancies was 0.8 eV off."}, "notes": ["Charges from +1 to −1 were calculated, in a supercell of 48 atoms whose images lie 11.2 Å apart. There, at one mean-value k-point, away from Γ, VASP relaxed nine defect structures with PBEsol, and then, with r²SCAN, the best at each charge that the defect held. A relaxation stops, often at its first step in the second functional, once it is predicted to gain under 4 meV more in the first or 8 meV in the second, and that gain is counted. One that runs out of steps may have up to 50 meV left. The size correction (after Kumagai and Oba) uses a static permittivity of 24 to 28 by axis, from our DFT code's perturbation theory with r²SCAN. That functional gives this crystal a direct gap of only 0.28 eV, so the permittivity is a rough one, from a coarse k-mesh that avoids the points of high symmetry.", "N₂ is taken as no richer than at 1000 K and 1 bar, and all else is at 0 K."], "caution": "The crystal's structure or ground state is in some doubt; see the notes after the results.", "structure": {"cell": {"a": 7.5, "b": 4.439, "c": 8.33}, "sites": [["Ca", "4c", 0.0197, 0.25, 0.1805], ["Mg", "4c", 0.1428, 0.25, 0.5634], ["Ge", "4c", 0.2691, 0.25, 0.8856]], "relaxed_in": "r²SCAN", "starting_structure": "a calculated one from the Materials Project"}, "values": {"host_band_gap_eV": 0.29, "stable_charges": [0], "further_charges_may_be_stable": true, "transition_levels": [], "formation_energy_with_fermi_level_at_valence_band_top_eV": {"+1": 1.73, "0": 1.73, "-1": 2.24}, "formation_energy_with_fermi_level_in_mid_gap_eV": 1.73, "growth_for_these_energies": {"favours_the_defect": "most", "chemical_potentials_from_elements_at_0_K_eV": {"N": -2.25, "Ge": -1.66}, "in_equilibrium_with": ["solid Ca₂Ge from the Materials Project", "solid CaMg₂ from the Materials Project", "solid CaMg₂N₂ from the Materials Project"]}, "unpaired_electrons": {"0": 1}}, "ground_state": {"method": "r²SCAN", "program": "our DFT code", "energy_above_hull_meV_per_atom": 0, "magnetic_order": "none"}, "notes_on_the_results": {"notes": ["Aligned by the mean electrostatic potential, HSE06's valence-band top lies 0.08 eV below r²SCAN's, and its conduction-band bottom 0.03 eV above r²SCAN's, whose gap is 0.18 eV with the supercell's settings. Unless it is said below, a deep level stays put while those edges move, so its depth changes by that edge's shift.", "The defect is neutral at every Fermi level, with no level in the gap. No positive state was found to be stable in the gap (though the crossing (+1/0) lies only 0.01 eV inside the valence band). No negative state was found to be stable in the gap (though the crossing (0/−1) lies only 0.22 eV inside the conduction band).", "At a charge of 0, with one unpaired electron and 41% of the atoms' spin on one N, one Mg and one Ca, it has 3 Mg at 2.07 to 2.15 Å and 2 Ca at 2.38 to 2.48 Å, where Ge had 4 Mg at 2.75 to 2.85 Å and 5 Ca at 3.09 to 3.22 Å (of which 4 Ca are now 4.01 to 4.18 Å away and 1 Mg is now 4.48 Å away), and lies 1.5 Å off the site.", "Not every starting structure settled in the search for a distortion that traps an electron at a charge of +1, so a lower state at a charge of 0 may have been missed. At a charge of −1 the extra electrons spread widely from each of the search's usual starting structures that settled in PBEsol, whose conduction band lies too low. So four distorted starting structures were relaxed again at a k-point where that band lies 0.24 eV higher. The lowest structure that kept those electrons localised gave no such state back at the usual k-point, with its atoms held. A DX centre isn't ruled out.", "At a charge of −1, where it isn't stable, the last carriers may be the band's own, which only so small a cell holds near the defect. In our runs such a defect very seldom keeps an odd electron at every Fermi level, so another stable charge and its level may well have been missed. Only the nearest neighbours are listed, so longer bonds may be left out.", "The remaining notes are on the crystal's structure and ground state.", "Learned potentials relaxed some other structures of this formula and put them higher, and DFT didn't calculate them, so one may still be lower.", "In r²SCAN, a gap as narrow as this crystal's is often half the real one, or less."]}, "run_times": {"this_property": ["Our DFT code, r²SCAN single point (12 atoms, 45 k-points): 7 s on 4 vCPUs (AMD EPYC).", "Our DFT code, HSE06 single point with band energies, 2 runs (12 atoms, 54 k-points, bands at 4 k-points): 96 s to 2.0 min each on 16 vCPUs (AMD EPYC).", "Our DFT code, r²SCAN single point with band energies (12 atoms, 72 k-points, bands at 4 k-points): 12 s on 4 vCPUs (AMD EPYC).", "Our DFT code, r²SCAN DFPT permittivity and Born charges with their ground state (12 atoms, 45 k-points): 3.3 min on 16 vCPUs (AMD EPYC).", "Our DFT code, r²SCAN DFPT Γ-point phonons with their ground state (12 atoms, 45 k-points): 9.2 min on 16 vCPUs (AMD EPYC).", "pydefect, finite-size charge corrections, 9 runs: 2 s each on 4 vCPUs (AMD EPYC), summing to 18 s.", "Its runs, timed or not, include those on the perfect crystal, and any on an element, but not those behind its hull of competing phases."]}}